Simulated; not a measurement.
{"title": "First ligand exchange, on amorphous SiO₂ with 4.1 OH per nm²: SiMe(OMe)₃ binds at O–H and loses OMe as MeOH", "sort": "first ligand exchange", "process": "Steps of this sort occur in a precursor's half-cycle of atomic layer deposition. These molecules and this surface are one of many combinations that were calculated for comparison, and need not be a working process.", "equation": "O–H* + SiMe(OMe)₃ → O–SiMe(OMe)₂* + MeOH", "notation": "A star marks what is bound to the surface. Me is methyl and OMe is methoxo.", "surface": "amorphous SiO₂ with 4.1 OH per nm²", "molecules": ["SiMe(OMe)₃, trimethoxy(methyl)silane", "MeOH, methanol"], "series": [{"series": "on several surfaces: SiMe(OMe)₃ binds at X–H and loses OMe as MeOH", "what_changes": "the surface", "here": "amorphous SiO₂ with 4.1 OH per nm²"}, {"series": "on amorphous SiO₂ with 4.1 OH per nm²: SiMeL₃ binds at O–H and loses L as HL", "what_changes": "the ligand L", "here": "OMe"}, {"series": "on amorphous SiO₂ with 4.1 OH per nm²: a precursor of Si binds at O–H and loses OMe as MeOH", "what_changes": "the rest of the precursor", "here": "SiMe(OMe)₃"}, {"series": "on amorphous SiO₂ with 4.1 OH per nm²: SiMe(OMe)₃ binds at O–H and loses L as HL", "what_changes": "which ligand L reacts", "here": "OMe"}, {"series": "on amorphous SiO₂ with 4.1 OH per nm²: SiMe(OMe)₃ loses one OMe after another, the first as it arrives from the gas", "what_changes": "the number of ligands already lost", "here": 0}], "method": {"slab": "The slab was cut from a glass that the learned potential PET-MAD-S 1.6 quenched from the melt, and that r²SCAN+rVV10 relaxed to zero stress. Its lower part is held, and the cut bonds there are capped with H or OH. That potential chose which silanols to condense, and annealed the top, and r²SCAN+rVV10 then chose among several forms. This is one patch of 1.5 nm² of one glass, whose sites differ from each other and from other patches'. It has strained small rings, and hollows about 5 Å deep. For this record DFT relaxed all but the 34 held atoms of the slab's 101 (Si₂₉H₁₂O₆₀), in a periodic cell of 12.05 by 12.04 Å at 91° (1.45 nm²) that is 30 Å high. Any DFT that went into making the slab beforehand, as for its lattice constants, was done in our DFT code, another plane-wave PAW code.", "dft": "Plane-wave PAW DFT in VASP 6.6.1, with a cutoff of 500 eV, the Γ point alone, Gaussian smearing of 0.01 eV and a dipole correction. Each gas is one molecule in a box, at the same cutoff. The PAW datasets are VASP's C_GW_new, H_GW, O_GW_new and Si, whose projectors are applied in real space on slabs. Structures were converged on r²SCAN+rVV10's own forces, to 0.03 eV/Å unless a doubt says otherwise, by our optimiser, in which a learned potential only chooses the next point. Each energy is then a single point from a fresh start, with its total moment held at a whole number. Where a closed shell on a slab had orbitals that polarise easily, or a narrow gap, a start with opposed moments was tried too, and a triplet if that won, if the gap was narrow or, in r²SCAN+rVV10, if one atom had filled and empty levels close together. A molecule with a small gap was tried at other total moments. Other methods began from r²SCAN+rVV10's moments, and on a slab kept an open shell's total. The lowest state is given, and that search can miss a lower one. The values in HSE06-D3(BJ), rev-vdW-DF2 and RPBE are such single points on r²SCAN+rVV10's structures, and not those methods' own minima or saddles. RPBE has no dispersion term, so can put a state that dispersion binds, as it does a large adsorbed molecule, far too high. Short launches in RPBE start each run, seed its spins, and print the charges of r²SCAN+rVV10's orbitals, which they then hold still. Their energies and forces, of which VASP can warn, aren't used.", "search": "Paths were searched with the potential PET-MAD (PET-MAD-S 1.6, learned from r²SCAN without spin), with D3(BJ) added. From 14 choices of reacting atoms it relaxed 224 poses with the bonds half made, tried to climb from 32 of them to saddles, and drove the bonds from 20 other starts, and found 48 paths, repeats included. The choices were of these sorts: at an OH bonded to one Si, with that group's own hydrogen; at an OH bonded to one Si, whose proton is passed on by an OH bonded to one Si. A second learned potential made 192 further searches for saddles and relaxed 200 poses of the adsorbed gas. 9 of the lowest paths were then tried in DFT. The record gives one that runs downhill from the gas if there is one, and otherwise the lowest, preferring those without side reactions. Each saddle has a negative curvature in DFT, and was followed down on both sides. A lower path, or another reaction altogether, may exist. Any barrier between the gas and the path's start wasn't searched for in DFT.", "clusters": "A value “on a cluster” is the slab's in HSE06-D3(BJ), plus the named method's less HSE06-D3(BJ)'s on C4H16O4Si2, which is cut from each structure around the reacting atoms, with H on its 3 cut bonds. A gas is its own cluster. Those runs are PySCF's, all-electron and scalar-relativistic (X2C), with density fitting and no counterpoise correction. The functionals are in x2c-TZVPPall with added diffuse functions, and the VV10 and rVV10 terms are evaluated on densities that were converged without them. CCSD(T) is on restricted Hartree–Fock orbitals in x2c-TZVPPall, with a frozen core, and without the empty natural orbitals that MP2 and HSE06 hardly fill. MP2 adds those orbitals and the step to x2c-QZVPPall with diffuse functions, without extrapolating. Whatever the cluster leaves out, such as most of a molecule's binding by dispersion, stays the hybrid's. As a test of the cut, the change from r²SCAN+rVV10 to HSE06-D3(BJ) in the barrier differs by 0.01 eV between cluster and slab, or 1% of that value. In six other cases, ωB97M-V's values on a cluster lay a mean 0.07 eV (6%) from its values on the whole slab in our DFT code, mostly binding more, and 0.19 eV (25%) for one adsorption.", "zero_point_terms": "They are harmonic, from the vibrations of 15 atoms at and around the reacting bonds, with all the others held. Each is for r²SCAN+rVV10's own states, and needn't suit a method whose value is between others. None is given for a value whose free molecule isn't wholly among those atoms. DFT's are from central differences of 0.03 Å, which soften the turning of an X–H, so that a free H₂'s or HF's reads up to about 200i cm⁻¹. "}, "known_errors": ["This sort of step missed our check against measurements. Against 4 measured apparent activation energies, of silanes with silica's OH and of water with Al–CH₃, with zero-point terms added, r²SCAN+rVV10 was off by 0.27 eV on average (31% of their mean size), and too low in 2. On the same structures the error was 0.26 eV (30%) in HSE06-D3(BJ), 0.28 eV (33%) in rev-vdW-DF2, 0.48 eV (56%) in RPBE. Of 5 differences over 0.3 eV between those cases, r²SCAN+rVV10 had the right sign in 3, and was off by 0.45 eV (55%) on average. One reference was measured in supercritical CO₂, and one is our slope through two measured rates. No barrier of a metal precursor, or on a nitride, was checked. As a rough test of energies, one molecule's ligand exchanges in r²SCAN+rVV10 released this share of a whole cycle's measured heat, which includes the film's condensation: 72% for Al₂O₃. These checks, and any counts of repeated searches, are from calculations in our DFT code, another code. On our DFT code's structures for 81 cases, VASP's barriers and energies differed from that code's by a mean 0.016 eV in r²SCAN+rVV10 (1.4% of their mean size), by 0.009 eV or less in HSE06-D3(BJ) and RPBE (under 1%), and by 0.031 eV in rev-vdW-DF2 (3%). In the 38 quickest of 64 cases that were repeated whole, r²SCAN+rVV10's values differed by a median 0.013 eV (1%). But three of those searches ended with another path or site, and had values up to fourfold, or 1.5 eV, apart.", "In 97 random steps of this kind, searched with one potential, a second search with twice the tries found a path more than 0.1 eV lower, or one with no barrier, in 16, where barriers averaged 0.9 eV. Three slower ones hadn't ended, and neither search can find a mechanism that wasn't among its routes.", "In our DFT code, a finer k-mesh moved barriers and reaction energies by under 0.01 eV on average (under 1%), and by 0.17 eV at most.", "Energies are electronic ones, extrapolated to no smearing, with no zero-point, thermal or entropy terms and no spin–orbit coupling. They hold for this slab and coverage, and the slab's size wasn't varied for this case."], "reacting_bonds": {"site_and_mechanism": "at an OH bonded to one Si, with that group's own hydrogen", "bonds_to_form": ["H93–O113", "Si102–O92"], "bonds_to_break": ["O92–H93", "Si102–O113"]}, "outcome": "One saddle was found on the path.", "values": [{"quantity": "barrier", "definition": "The energy of the saddle less that of the adsorbed complex. The path itself starts 0.15 eV above the latter, and no barrier between those two was calculated.", "eV": {"r²SCAN+rVV10": 1.28, "CCSD(T) on a cluster": 1.43, "HSE06-D3(BJ)": 1.35, "rev-vdW-DF2": 1.21, "RPBE": 1.03, "ωB97M-V on a cluster": 1.37}, "agreement": "The slab's 3 methods with dispersion span 0.14 eV, or 11% of r²SCAN+rVV10's value.", "zero_point_term_to_add_eV": {"r²SCAN+rVV10": -0.05}}, {"quantity": "saddle's energy from the gas", "definition": "The energy of the saddle less that of the reactants apart. It's negative where the saddle lies below the gas's level.", "eV": {"r²SCAN+rVV10": 0.02, "CCSD(T) on a cluster": 0.1, "HSE06-D3(BJ)": 0.03, "rev-vdW-DF2": -0.02, "RPBE": 1.16, "ωB97M-V on a cluster": 0.04}, "agreement": "The slab's 3 methods with dispersion lie on both sides of zero, and span 0.05 eV."}, {"quantity": "reverse barrier", "definition": "The energy of the saddle less that of the path's end.", "eV": {"r²SCAN+rVV10": 1.21, "CCSD(T) on a cluster": 1.37, "HSE06-D3(BJ)": 1.3, "rev-vdW-DF2": 1.12, "RPBE": 1.41, "ωB97M-V on a cluster": 1.3}, "agreement": "The slab's 3 methods with dispersion span 0.18 eV, or 15% of r²SCAN+rVV10's value.", "zero_point_term_to_add_eV": {"r²SCAN+rVV10": -0.06}}, {"quantity": "largest rise", "definition": "Each method's own largest rise from one state to a later one, between the reactants and the products, among the states that it calculated. In r²SCAN+rVV10 it's from the adsorbed complex to the saddle.", "eV": {"r²SCAN+rVV10": 1.28, "CCSD(T) on a cluster": 1.43, "HSE06-D3(BJ)": 1.35, "rev-vdW-DF2": 1.21, "RPBE": 1.16, "ωB97M-V on a cluster": 1.37}, "agreement": "The slab's 3 methods with dispersion span 0.14 eV, or 11% of r²SCAN+rVV10's value.", "zero_point_term_to_add_eV": {"r²SCAN+rVV10": -0.05}}, {"quantity": "adsorption energy", "definition": "The energy of the adsorbed complex less that of the reactants apart. It's negative where the gas binds, before it reacts. Only places near the reacting sites were searched.", "eV": {"r²SCAN+rVV10": -1.26, "CCSD(T) on a cluster": -1.33, "HSE06-D3(BJ)": -1.32, "rev-vdW-DF2": -1.22, "RPBE": 0.13, "ωB97M-V on a cluster": -1.33}, "agreement": "The slab's 3 methods with dispersion agree on the sign, and span 0.10 eV, or 8% of r²SCAN+rVV10's value. RPBE, without dispersion, has the opposite sign to r²SCAN+rVV10."}, {"quantity": "reaction energy", "definition": "The energy of the products apart less that of the reactants apart. It's negative where the step releases energy. The surface after was relaxed from this path's end, and may not be in its lowest form.", "eV": {"r²SCAN+rVV10": -0.82, "CCSD(T) on a cluster": -0.9, "HSE06-D3(BJ)": -0.9, "rev-vdW-DF2": -0.79, "RPBE": -0.26, "ωB97M-V on a cluster": -0.89}, "agreement": "The slab's 3 methods with dispersion agree on the sign, and span 0.11 eV, or 13% of r²SCAN+rVV10's value. RPBE, without dispersion, has the same sign as r²SCAN+rVV10."}, {"quantity": "reaction energy to the lowest product found", "definition": "The same equation's energy, to the lowest product of a separate search over sites and conformers, which a learned potential proposed and DFT relaxed. No path to that product was calculated. This case's series take this value. Its route or site, before it relaxed: at an OH bonded to one Si, with that group's own hydrogen. In it O92 is bonded to Si71 and Si102; Si102 is bonded to O108, O92, O118 and C103.", "eV": {"r²SCAN+rVV10": -0.9, "HSE06-D3(BJ)": -1.01, "rev-vdW-DF2": -0.89, "RPBE": -0.28}, "agreement": "The slab's 3 methods with dispersion agree on the sign, and span 0.12 eV, or 13% of r²SCAN+rVV10's value. RPBE, without dispersion, has the same sign as r²SCAN+rVV10."}, {"quantity": "reaction energy before anything leaves", "definition": "The energy of the path's end less that of the reactants apart.", "eV": {"r²SCAN+rVV10": -1.2, "CCSD(T) on a cluster": -1.27, "HSE06-D3(BJ)": -1.27, "rev-vdW-DF2": -1.14, "RPBE": -0.25, "ωB97M-V on a cluster": -1.26}, "agreement": "The slab's 3 methods with dispersion agree on the sign, and span 0.13 eV, or 11% of r²SCAN+rVV10's value. RPBE, without dispersion, has the same sign as r²SCAN+rVV10."}, {"quantity": "desorption energy of what leaves", "definition": "The energy of the products apart less that of the path's end. It includes the surface's relaxation afterwards, and no barrier to it was searched for.", "eV": {"r²SCAN+rVV10": 0.38, "CCSD(T) on a cluster": 0.37, "HSE06-D3(BJ)": 0.36, "rev-vdW-DF2": 0.35, "RPBE": -0.01, "ωB97M-V on a cluster": 0.37}, "agreement": "The slab's 3 methods with dispersion agree on the sign, and span 0.03 eV, or 8% of r²SCAN+rVV10's value.", "zero_point_term_to_add_eV": {"r²SCAN+rVV10": -0.04}}], "rate_constants": {"about": "log₁₀ of rates in s⁻¹ over one saddle at one site, by harmonic transition-state theory. Each takes its method's energies, and r²SCAN+rVV10's quantum vibrations of the atoms that the zero-point terms cover, with those under 50 cm⁻¹ raised to that. The spread is that of the methods with dispersion. It isn't the whole error, since tunnelling, other paths, anharmonic motion and the other atoms' entropy are left out. None is given where a barrier is too low for the theory, or from a molecule that the method binds by under 3kT. They haven't been checked against measurements, and aren't rates of growth or etching.", "tables": [{"of": "From the adsorbed complex over the saddle. The molecule can desorb instead, so this doesn't rank gases by how readily they react.", "rates": [{"celsius": 100, "log10_per_second": {"r²SCAN+rVV10": -4.3, "CCSD(T) on a cluster": -6.3, "HSE06-D3(BJ)": -5.3, "rev-vdW-DF2": -3.3, "RPBE": null, "ωB97M-V on a cluster": -5.5}, "spread_in_decades": 3.0}, {"celsius": 200, "log10_per_second": {"r²SCAN+rVV10": -0.8, "CCSD(T) on a cluster": -2.4, "HSE06-D3(BJ)": -1.7, "rev-vdW-DF2": -0.1, "RPBE": null, "ωB97M-V on a cluster": -1.8}, "spread_in_decades": 2.3}, {"celsius": 300, "log10_per_second": {"r²SCAN+rVV10": 1.4, "CCSD(T) on a cluster": 0.1, "HSE06-D3(BJ)": 0.7, "rev-vdW-DF2": 2.0, "RPBE": null, "ωB97M-V on a cluster": 0.6}, "spread_in_decades": 1.9}, {"celsius": 400, "log10_per_second": {"r²SCAN+rVV10": 3.0, "CCSD(T) on a cluster": 1.9, "HSE06-D3(BJ)": 2.4, "rev-vdW-DF2": 3.5, "RPBE": null, "ωB97M-V on a cluster": 2.3}, "spread_in_decades": 1.6}]}, {"of": "Backwards from the path's end over the saddle. The molecule can desorb instead, so this doesn't rank gases by how readily they react.", "rates": [{"celsius": 100, "log10_per_second": {"r²SCAN+rVV10": -4.3, "CCSD(T) on a cluster": -6.4, "HSE06-D3(BJ)": -5.4, "rev-vdW-DF2": -3.0, "RPBE": null, "ωB97M-V on a cluster": -5.4}, "spread_in_decades": 3.4}, {"celsius": 200, "log10_per_second": {"r²SCAN+rVV10": -1.0, "CCSD(T) on a cluster": -2.7, "HSE06-D3(BJ)": -1.9, "rev-vdW-DF2": -0.1, "RPBE": null, "ωB97M-V on a cluster": -1.9}, "spread_in_decades": 2.6}, {"celsius": 300, "log10_per_second": {"r²SCAN+rVV10": 1.1, "CCSD(T) on a cluster": -0.3, "HSE06-D3(BJ)": 0.3, "rev-vdW-DF2": 1.9, "RPBE": null, "ωB97M-V on a cluster": 0.3}, "spread_in_decades": 2.2}, {"celsius": 400, "log10_per_second": {"r²SCAN+rVV10": 2.5, "CCSD(T) on a cluster": 1.3, "HSE06-D3(BJ)": 1.9, "rev-vdW-DF2": 3.2, "RPBE": null, "ωB97M-V on a cluster": 1.9}, "spread_in_decades": 1.9}]}]}, "notes": ["Where two minima follow each other on the path, the saddle between them wasn't located. They can differ in conformation or in bonding.", "HSE06-D3(BJ)'s exact exchange is on VASP's coarser grid (PRECFOCK = Fast). "], "states": {"about": "All of these are r²SCAN+rVV10's, unless a key names another method. An atom's number is its place in the cell, and a bonded neighbour is any atom within about 1.3 times the sum of the covalent radii, which at a saddle can be a mere contact. Energies count from the surface before the step, with any arriving gas far away. An imaginary wavenumber is from DFT's curvature along a direction that the optimiser's model gave, so its size is roughly a lower limit. Stiff vibrations are the harmonic ones above 1300 cm⁻¹, of the atoms around the reacting bonds alone. A slab's gap and edges are those of the whole thin slab at its k-points, surface states and underside included, so they aren't the material's own. Where a molecule has no bound empty level, its LUMO is a state of its box. The dipole is the whole cell's, and is positive where its positive end is on top. Bader's charges are from VASP's smooth valence density, in basins that critic2 found, and in tests lay up to 0.23 e from those of our DFT code (about 6% of Si's, and 10% of H's). ", "in_order": [{"state": "the surface before the step", "is": "a minimum", "lengths_Å": {"O92–H93": 0.96}, "stiff_vibrations_per_cm": [3861], "bonded_neighbours_Å": {"O92": "H93 0.96, Si71 1.62", "H93": "O92 0.96"}, "bader_charges_e": {"O92": -1.47, "H93": 0.68}, "gap_eV": {"r²SCAN+rVV10": 6.21, "HSE06-D3(BJ)": 7.32}, "band_edges_from_the_vacuum_eV": {"r²SCAN+rVV10": {"highest_filled": -8.14, "lowest_empty": -1.94}, "HSE06-D3(BJ)": {"highest_filled": -9.1, "lowest_empty": -1.78}}, "dipole_e_Å": -0.5}, {"state": "the arriving gas", "is": "a molecule of SiC₄H₁₂O₃", "lengths_Å": {"Si102–O113": 1.63}, "bonded_neighbours_Å": {"Si102": "O113 1.63, O108 1.63, O118 1.64, C103 1.85", "O113": "C112 1.42, Si102 1.63"}, "bader_charges_e": {"Si102": 3.12, "O113": -1.39}, "homo_lumo_gap_eV": {"r²SCAN+rVV10": 6.63, "HSE06-D3(BJ)": 7.18}}, {"state": "the adsorbed complex", "is": "a minimum off the path, the lowest that was found with the gas whole, which may lie at another site", "energy_eV": -1.26, "lengths_Å": {"Si102–O113": 1.66, "O113–H97": 1.71, "O118–H101": 1.78}, "bonded_neighbours_Å": {"H97": "O96 0.99", "H101": "O100 0.98", "Si102": "O108 1.62, O118 1.65, O113 1.66, C103 1.84", "O113": "C112 1.44, Si102 1.66", "O118": "C117 1.44, Si102 1.65"}, "bader_charges_e": {"H97": 0.72, "H101": 0.71, "Si102": 3.1, "O113": -1.38, "O118": -1.38, "sum over the atoms from the gas": 0.07}, "gap_eV": {"r²SCAN+rVV10": 5.49, "HSE06-D3(BJ)": 6.53}, "dipole_e_Å": -0.49}, {"state": "the path's start", "is": "a minimum", "energy_eV": -1.11, "lengths_Å": {"H93–O113": 1.75, "Si102–O92": 3.51, "O92–H93": 0.98, "Si102–O113": 1.64}}, {"state": "the saddle", "is": "a saddle", "energy_eV": 0.02, "lengths_Å": {"H93–O113": 1.09, "Si102–O92": 2.07, "O92–H93": 1.35, "Si102–O113": 1.77}, "angles_deg": {"O92–H93–O113": 129, "Si102–O113–H93": 90, "H93–O92–Si102": 71, "O113–Si102–O92": 69}, "imaginary_wavenumber_per_cm": 423, "bonded_neighbours_Å": {"O92": "Si71 1.59, Si102 2.07", "H93": "O113 1.09", "Si102": "O118 1.67, O108 1.67, O113 1.77, O92 2.07, C103 1.84", "O113": "H93 1.09, C112 1.45, Si102 1.77"}, "bader_charges_e": {"O92": -1.55, "H93": 0.68, "Si102": 3.09, "O113": -1.34}, "gap_eV": {"r²SCAN+rVV10": 5.2, "HSE06-D3(BJ)": 6.26}, "dipole_e_Å": -0.26}, {"state": "intermediate 1", "is": "a minimum", "energy_eV": -1.21, "lengths_Å": {"H93–O113": 0.97, "Si102–O92": 1.63, "O92–H93": 2.92, "Si102–O113": 3.67}}, {"state": "the path's end", "is": "a minimum", "energy_eV": -1.2, "lengths_Å": {"H93–O113": 0.97, "Si102–O92": 1.63, "O92–H93": 5.58, "Si102–O113": 4.56}, "bonded_neighbours_Å": {"O92": "Si71 1.60, Si102 1.63", "H93": "O113 0.97", "Si102": "O108 1.62, O92 1.63, O118 1.66, C103 1.84", "O113": "H93 0.97, C112 1.42"}, "bader_charges_e": {"O92": -1.62, "H93": 0.65, "Si102": 3.11, "O113": -1.21}, "gap_eV": {"r²SCAN+rVV10": 4.59, "HSE06-D3(BJ)": 5.74}, "dipole_e_Å": -0.38}, {"state": "the surface after the step", "is": "a minimum", "lengths_Å": {"Si102–O92": 1.63}, "stiff_vibrations_per_cm": [1436, 1440, 3027, 3107, 3114], "bonded_neighbours_Å": {"O92": "Si71 1.61, Si102 1.63", "Si102": "O108 1.62, O92 1.63, O118 1.66, C103 1.83"}, "bader_charges_e": {"O92": -1.63, "Si102": 3.11}, "gap_eV": {"r²SCAN+rVV10": 5.74, "HSE06-D3(BJ)": 6.8}, "band_edges_from_the_vacuum_eV": {"r²SCAN+rVV10": {"highest_filled": -7.37, "lowest_empty": -1.63}, "HSE06-D3(BJ)": {"highest_filled": -8.23, "lowest_empty": -1.43}}, "dipole_e_Å": -0.28}, {"state": "the leaving gas", "is": "a molecule of CH₄O", "lengths_Å": {"H93–O113": 0.96}, "stiff_vibrations_per_cm": [1368, 1466, 1489, 1500, 2983, 3038, 3112, 3802], "bonded_neighbours_Å": {"H93": "O113 0.96", "O113": "H93 0.96, C112 1.42"}, "bader_charges_e": {"H93": 0.62, "O113": -1.18}, "homo_lumo_gap_eV": {"r²SCAN+rVV10": 6.37, "HSE06-D3(BJ)": 7.05}}]}, "structures": {"about": "Positions in Å of the reacting groups and the atoms that hold them, with the vacuum along +z. The slab is periodic in its plane, so two bonded atoms may be printed a cell apart. The minima and saddles are r²SCAN+rVV10's.", "the path's start": "Si71 10.29 0.69 14.51; O92 11.03 0.86 15.91; H93 11.99 0.96 16.06; Si102 13.35 2.86 17.63; C103 11.69 2.94 18.40; H104 10.90 2.82 17.65; H105 11.57 2.14 19.13; H106 11.53 3.89 18.91; C107 14.94 4.01 19.46; O108 14.61 2.88 18.66; H109 14.08 4.35 20.04; H110 15.31 4.83 18.84; H111 15.73 3.70 20.15; C112 14.74 0.78 16.52; O113 13.51 1.47 16.77; H114 15.45 0.95 17.32; H115 15.17 1.11 15.57; H116 14.51 -0.29 16.45; C117 14.65 4.41 15.87; O118 13.45 4.18 16.63; H119 14.71 5.48 15.64; H120 14.63 3.84 14.94; H121 15.53 4.12 16.46", "the saddle": "Si71 10.35 0.71 14.51; O92 11.31 0.84 15.77; H93 12.38 0.19 16.26; Si102 12.22 2.04 17.19; C103 10.55 2.32 17.91; H104 9.78 2.51 17.16; H105 10.24 1.40 18.44; H106 10.56 3.13 18.64; C107 13.26 3.74 19.01; O108 13.28 2.46 18.41; H109 12.57 3.76 19.86; H110 12.96 4.53 18.31; H111 14.26 3.97 19.38; C112 14.44 0.18 17.14; O113 13.02 0.46 17.09; H114 14.84 0.69 18.01; H115 14.92 0.55 16.23; H116 14.56 -0.90 17.22; C117 14.01 3.46 15.71; O118 12.64 3.12 15.98; H119 14.06 4.53 15.47; H120 14.37 2.89 14.85; H121 14.64 3.27 16.58", "the path's end": "Si71 10.30 0.70 14.48; O92 11.21 0.85 15.79; H93 16.75 1.21 16.26; Si102 11.70 1.85 16.98; C103 10.30 2.54 17.94; H104 9.52 2.96 17.30; H105 9.82 1.75 18.53; H106 10.63 3.32 18.63; C107 13.49 1.46 18.93; O108 12.73 0.95 17.84; H109 12.90 2.12 19.57; H110 14.37 2.00 18.56; H111 13.83 0.61 19.53; C112 16.91 0.32 17.96; O113 16.20 1.14 17.04; H114 16.34 0.30 18.89; H115 17.91 0.73 18.18; H116 17.02 -0.70 17.59; C117 13.74 2.95 15.61; O118 12.49 3.15 16.31; H119 14.19 3.93 15.45; H120 13.55 2.48 14.64; H121 14.41 2.33 16.20"}, "run_times": ["search for the step's paths with the learned potential PET-MAD and D3(BJ) (121 atoms): 6,846 s on 16 vCPUs (AMD EPYC).", "first guesses at the step's saddles with the learned potential PET-MAD and D3(BJ) (121 atoms): 550 s on 16 vCPUs (AMD EPYC).", "searches for saddles and their ends with a learned potential, and not DFT, 3 runs (121 atoms): 48 to 316 s each on one shared H100.", "relaxations with a learned potential, and not DFT, 2 runs (115 to 121 atoms): 56 to 66 s each on one shared H100.", "checks of the proposed structures with the learned potential PET-MAD and D3(BJ), 2 runs (121 atoms): 79 to 262 s each on 8 vCPUs (AMD EPYC).", "search for the lowest product with the learned potential PET-MAD and D3(BJ) (121 atoms): 1,042 s on 16 vCPUs (AMD EPYC).", "single points of a molecule or a capped cluster in HSE06-D3(BJ), ωB97M-V, r²SCAN+rVV10, in a triple-zeta basis, in PySCF, 7 runs (6 to 26 atoms): 18 to 242 s each on 8 vCPUs (AMD EPYC).", "CCSD(T) of a molecule or a capped cluster in a triple-zeta basis, with MP2 in a quadruple-zeta one, in PySCF, 2 runs (6 atoms): 13 to 14 s each on 8 vCPUs (AMD EPYC).", "CCSD(T) of a molecule or a capped cluster in a triple-zeta basis, with MP2 in a quadruple-zeta one, in PySCF, 5 runs (20 to 26 atoms): 379 to 1,987 s each on 16 vCPUs (AMD EPYC)."]}